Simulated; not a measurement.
{"formula": "Ag2PTeSe4", "space_group": "P1", "property": "plasma frequency and Fermi velocity", "method": {"name": "r²SCAN+rVV10", "program": "The DFT code and BoltzTraP2 26.3.1", "known_error": "In our tests on 28 metals, its plasma frequencies missed the measured ones by 13% in the median and were mostly too high, most of all in the magnets Fe and FeSn, at 1.7 and 2.6 times the measured."}, "notes": ["BoltzTraP2 interpolated the bands from 1464 irreducible k-points. The sums over the Fermi surface are at 300 K, without spin–orbit coupling. The plasma frequency is Drude's, unscreened. All electrons are taken to have one mean free path λ, which isn't calculated. Correlations that make electrons heavier are left out."], "caution": "Some of these results are doubtful; see the notes after them.", "structure": {"cell": {"a": 4.751, "b": 6.444, "c": 6.711, "alpha": 83.46, "beta": 76.73, "gamma": 87.86}, "sites": [["Ag", "1a", 0, 0, 0], ["Ag", "1a", 0.2279, 0.7405, 0.6055], ["P", "1a", 0.6682, 0.2363, 0.5718], ["Te", "1a", 0.592, 0.5301, 0.0796], ["Se", "1a", 0.0987, 0.6678, 0.2399], ["Se", "1a", 0.2414, 0.3359, 0.7672], ["Se", "1a", 0.5291, 0.1593, 0.2733], ["Se", "1a", 0.6868, 0.8951, 0.7006]], "relaxed_in": "r²SCAN+rVV10", "starting_structure": "a calculated one from the Alexandria database"}, "values": {"plasma_frequency_eV": 1.94, "rms_fermi_velocity_1e5_m_per_s": 5.65, "resistivity_times_mean_free_path_1e-16_ohm_m2": 78.0, "lowest_plasma_frequency_eV": 0.38, "highest_plasma_frequency_eV": 3.26, "resistivity_times_mean_free_path_along_best_axis_1e-16_ohm_m2": 27.9, "resistivity_times_mean_free_path_along_worst_axis_1e-16_ohm_m2": null}, "ground_state": {"method": "r²SCAN+rVV10", "program": "dft", "energy_above_hull_meV_per_atom": 108, "magnetic_order": "none"}, "notes_on_the_results": {"notes": ["The plasma frequency is 3.26 eV along a, 0.71 at 19° from c and 0.38 at 15° from the normal to the ac plane, with a root mean square of 1.94. On their own k-mesh, these sums have 0.11 states per eV and atom at the Fermi level.", "The resistivity times λ is 27.9 × 10⁻¹⁶ Ω m² along a, 497 at 21° from c and 1600 at 17° from the normal to the ac plane, with a harmonic mean of 78.0. A product of over 999 isn't given as a value, since it is only rough, and the k-mesh's noise can make it far too low.", "Its free electrons move almost only along one direction. Such a metal often opens a gap by a Peierls distortion, which needs a larger cell or less symmetry than the relaxation allows.", "The remaining notes are on the crystal's structure and ground state.", "The crystal's relaxation moved far from the starting structure."]}, "run_times": {"this_property": ["r²SCAN+rVV10 single point with band energies, 5 runs (8 atoms, 240 k-points): from 26 s (bands at 196 k-points) to 54 s (bands at 1,464 k-points) on 16 vCPUs (AMD EPYC), summing to 2.8 min.", "BoltzTraP2, band interpolation and Boltzmann transport, 3 runs (8 atoms, 2 bands): from 2 s (196 irreducible k-points) to 7 s (1,464 irreducible k-points) on 4 vCPUs (Intel Xeon), summing to 12 s.", "Together these used 45 vCPU-minutes."]}}